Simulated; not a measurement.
{"material": "amorphous SiO₂/largely crystalline HfO₂ with an oxide layer of 50% V and 50% W", "family": "dipole layers between amorphous silica and largely crystalline hafnia", "design": {"dopant": "V", "codopant": "W", "share": 50}, "added_cations_1e14_per_cm2": {"V": 3.63, "W": 3.63}, "method": "Learned potentials made this structure. NEP89 quenched the two films, and PET-MAD relaxed them, and then, with every mass set to 25 u, melted the middle of the stack at 5000 K, held it at 3200 K for 4.5 ps, cooled it to 1400 K in 9 ps and then to 100 K, and relaxed it. r²SCAN at 500 eV (PAW, Γ point, dipole correction) then relaxed it for up to 12 steps, towards 0.12 eV/Å. Atoms tagged 0 stayed where the potentials put them, and those tagged 2 moved as one body. The undoped stacks' and crystalline oxides' values were calculated beforehand in the DFT code, with the same PAW files. A threshold shift is the vacuum step of a blank, which is the same stack with a layer of HfO₂, less this stack's. Each film's order is measured by the strongest Bragg peak of its outermost 12 cations, which is 1 in a perfect crystal. With only that many atoms, even a glass has a sizeable peak by chance. They are mostly atoms that are held during the melt, so either film can be less ordered nearer the layer. A cell counts only if a chain of bonds to oxygen joins the silica to the hafnia. By our own rule, a bond is within 1.25 times the sum of two covalent radii, or 3.1 Å for Ag, Cd, Hg, Tl, Pb, Bi and Po. This test wasn't applied to the blank's cells, or to those of the check against measurements.", "check_against_measurements": "This method missed its check: for six elements, differences between mean shifts were 0.32 V off, where 0.25 was allowed and predicting no change gives 0.44. That supports a large change's direction, and not its size. The other quantities are unchecked. No measured shift was compared for V. No measured shift was compared for W.", "limits": "There is no silicon channel, gate metal or fixed charge, and the layer was put at the interface by hand. The potentials have no explicit long-range electrostatics. PET-MAD's energies favour large dipoles more than r²SCAN's do, so it probably exaggerates differences between layers. The slab's free faces can set its gap. The melt's height is fixed by an assumed volume for each oxide, which the added thickness mostly repeats.", "zero_of_the_shifts": "The blank only adds HfO₂ to HfO₂, which should shift nothing, yet its vacuum step lies 0.26 ± 0.05 V from that of the stack with no layer, for an unknown cause. So the zero of these shifts is unsure by about that much, and those from the blank were mostly more negative than the measured ones. This layer's mean shift is negative from the blank and positive from the stack with no layer, so the calculation doesn't show which way it moves a threshold.", "threshold_shift_of_all_cells_V": {"mean": -0.227, "standard_error": 0.069, "cells": 107, "mean_from_the_stack_with_no_layer": 0.031}, "r2SCAN": {"vacuum_step_hafnia_less_silica_eV": -1.187, "slab_gap_eV": 2.849, "highest_filled_state_shares": {"Si": 0.0, "O": 0.95, "Hf": 0.04, "V": 0.0, "W": 0.0}, "lowest_empty_state_shares": {"Si": 0.01, "O": 0.27, "Hf": 0.01, "V": 0.62, "W": 0.1}, "threshold_shift_V": -0.896, "largest_force_left_eV_per_angstrom": 0.409, "dopants": {"V": {"effective_coordination_number": 3.63, "oxygen_bond_angstrom": 1.707, "share_of_its_oxygens_on_Si": 0.12, "share_of_its_oxygens_on_Hf": 0.31}, "W": {"effective_coordination_number": 4.1, "oxygen_bond_angstrom": 1.81, "share_of_its_oxygens_on_Si": 0.12, "share_of_its_oxygens_on_Hf": 0.25}}, "strongest_Bragg_peak_of_the_outermost": {"Hf": 1.0, "Si": 0.5}, "fewest_bonds_to_cut_to_part_the_films": 3, "Si_O_Si_bridges": 46, "oxygens_on_one_Si": 4, "O_O_bonds": 0}, "structure_from_the_learned_potentials": {"cell_angstrom": [10.5, 10.5, 30.0], "elements": "Si Si Si O O Si O Si O O O O O Si O Si O Si O O O Si O O Si O O O O O Si Si Si O Si Si O Si O O O O Si O Si O O O O O Si Si O O O Si Si O O O Si O O Si O O O O O O O O Hf O O O Hf O O O O O O O O O O O Hf Hf O O O O Hf O Hf Hf Hf Hf Hf O O O O Hf O Hf O Hf Hf O O O O Hf O O Hf O Hf Hf Hf O O Hf Hf O Hf Hf O O O O Hf O O O O O O O O O O O V O O W O O O O O O O W O O V O O O O V V O W O O W O O", "tags": "100000100111101010100010000011111100110000011010001111111110111101101000122212212212222111111221112121211212122211211122211221112212212111221221111111111111111111111111111111", "positions_angstrom": [[4.398, 6.37, 11.739], [4.351, 6.326, 8.61], [2.448, 8.462, 7.762], [2.838, 4.144, 5.922], [7.627, 9.33, 5.064], [5.653, 1.527, 7.511], [5.108, 0.784, 8.837], [7.677, 0.293, 5.758], [6.146, 0.677, 6.192], [0.682, 4.546, 12.433], [7.676, 7.682, 12.242], [4.092, 6.491, 10.172], [3.986, 7.793, 12.37], [7.079, 5.138, 5.864], [7.426, 9.748, 10.698], [1.261, 4.443, 6.171], [2.106, 5.127, 10.238], [0.442, 7.311, 6.112], [3.726, 9.936, 10.759], [1.574, 8.473, 6.378], [0.241, 3.421, 5.37], [9.214, 2.897, 5.686], [8.571, 5.129, 11.836], [8.537, 1.519, 5.027], [8.112, 7.9, 5.694], [5.745, 7.101, 8.452], [7.882, 7.853, 7.315], [10.353, 6.924, 7.563], [0.63, 3.135, 9.906], [9.685, 10.261, 11.625], [0.038, 7.461, 9.071], [8.95, 9.996, 10.213], [7.487, 6.276, 11.439], [10.388, 5.972, 9.763], [7.291, 6.694, 8.304], [4.309, 4.074, 6.6], [5.661, 9.654, 12.502], [7.174, 9.236, 12.231], [3.362, 9.729, 8.11], [4.557, 2.524, 6.912], [8.149, 4.062, 5.302], [8.451, 0.153, 7.176], [8.473, 1.536, 8.044], [9.519, 8.621, 9.568], [3.698, 0.206, 9.345], [7.405, 5.312, 7.456], [1.47, 8.233, 9.069], [3.285, 7.091, 7.676], [7.002, 2.208, 8.114], [9.685, 7.836, 5.26], [4.116, 9.384, 12.233], [9.609, 4.051, 12.465], [7.746, 6.501, 9.84], [3.364, 5.376, 12.504], [9.492, 2.518, 11.904], [10.254, 1.125, 12.28], [1.805, 2.177, 10.562], [9.07, 0.913, 9.42], [1.214, 1.134, 11.621], [4.376, 4.826, 8.034], [2.201, 4.557, 11.766], [2.994, 2.891, 19.431], [2.766, 3.063, 11.518], [0.835, 4.676, 9.362], [0.984, 4.418, 7.791], [2.605, 1.4, 9.406], [3.278, 10.126, 13.414], [9.368, 2.627, 7.284], [2.564, 10.367, 19.022], [7.318, 6.586, 5.129], [1.026, 5.926, 5.534], [5.529, 4.662, 5.674], [1.409, 9.951, 20.862], [3.905, 6.422, 23.15], [6.392, 1.176, 24.909], [3.905, 9.921, 23.152], [6.836, 2.847, 20.856], [6.434, 6.422, 22.952], [1.187, 6.418, 22.973], [7.859, 6.364, 19.125], [6.391, 4.673, 24.907], [3.592, 1.168, 24.97], [7.836, 1.059, 21.064], [8.832, 8.17, 24.973], [1.146, 4.668, 24.93], [6.392, 8.178, 24.902], [9.161, 2.915, 23.158], [0.556, 3.703, 19.045], [6.674, 9.86, 20.82], [4.1, 8.184, 19.424], [5.316, 8.219, 21.332], [1.032, 5.841, 17.143], [5.304, 4.631, 21.246], [6.434, 9.929, 22.948], [2.443, 6.419, 24.553], [10.255, 0.912, 13.894], [1.46, 6.416, 20.815], [9.264, 4.721, 19.619], [10.279, 1.167, 23.453], [9.248, 0.976, 19.48], [7.684, 9.92, 24.537], [2.572, 3.673, 17.075], [1.188, 9.92, 22.972], [5.176, 9.944, 19.391], [5.698, 4.771, 17.901], [2.443, 2.917, 24.552], [5.454, 2.746, 19.418], [10.276, 4.666, 23.455], [7.851, 8.105, 20.999], [7.684, 6.42, 24.54], [2.443, 9.919, 24.553], [9.161, 9.918, 23.156], [0.068, 8.215, 21.329], [5.34, 1.122, 21.366], [6.436, 2.918, 22.95], [1.529, 3.019, 20.848], [9.012, 3.8, 13.944], [8.057, 9.864, 19.203], [7.684, 2.916, 24.539], [3.592, 8.169, 24.969], [5.023, 4.671, 23.434], [4.209, 4.59, 19.516], [6.636, 6.444, 20.907], [1.189, 2.913, 22.971], [3.907, 2.92, 23.154], [9.286, 8.154, 19.516], [4.085, 1.213, 19.793], [2.566, 8.213, 20.743], [5.022, 8.173, 23.431], [5.024, 1.171, 23.433], [8.429, 2.836, 19.408], [1.148, 8.17, 24.93], [8.83, 4.666, 24.971], [6.425, 7.432, 17.044], [10.277, 8.169, 23.455], [10.457, 6.44, 19.519], [0.069, 1.255, 21.065], [0.185, 1.307, 17.923], [1.148, 1.171, 24.93], [8.834, 1.166, 24.972], [8.714, 0.023, 16.051], [9.162, 6.419, 23.161], [3.59, 4.671, 24.968], [2.609, 1.152, 21.215], [0.803, 9.362, 16.83], [5.951, 5.864, 11.831], [1.392, 0.147, 17.606], [7.814, 4.701, 21.053], [7.89, 2.548, 16.148], [0.001, 7.356, 15.959], [5.218, 6.542, 19.516], [7.841, 9.977, 13.512], [7.297, 5.218, 15.652], [9.796, 5.964, 15.193], [2.822, 6.219, 18.941], [0.052, 3.431, 16.104], [3.916, 5.93, 16.268], [3.712, 0.658, 14.953], [1.812, 7.419, 15.571], [2.638, 4.763, 21.037], [1.076, 4.101, 17.346], [4.056, 2.238, 14.417], [9.951, 8.56, 14.656], [3.566, 8.254, 17.495], [5.152, 0.063, 15.634], [9.183, 10.152, 14.602], [2.818, 6.775, 16.999], [0.095, 9.738, 19.34], [8.753, 3.945, 15.746], [0.063, 4.598, 21.33], [2.478, 0.829, 16.366], [6.99, 5.857, 17.376], [8.807, 4.818, 17.526], [9.455, 7.696, 17.398]]}, "structure_after_r2SCAN": {"cell_angstrom": [10.5, 10.5, 30.0], "elements": "Si Si Si O O Si O Si O O O O O Si O Si O Si O O O Si O O Si O O O O O Si Si Si O Si Si O Si O O O O Si O Si O O O O O Si Si O O O Si Si O O O Si O O Si O O O O O O O O Hf O O O Hf O O O O O O O O O O O Hf Hf O O O O Hf O Hf Hf Hf Hf Hf O O O O Hf O Hf O Hf Hf O O O O Hf O O Hf O Hf Hf Hf O O Hf Hf O Hf Hf O O O O Hf O O O O O O O O O O O V O O W O O O O O O O W O O V O O O O V V O W O O W O O", "tags": "100000100111101010100010000011111100110000011010001111111110111101101000122212212212222111111221112121211212122211211122211221112212212111221221111111111111111111111111111111", "positions_angstrom": [[4.513, 6.398, 11.723], [4.351, 6.326, 8.61], [2.448, 8.462, 7.762], [2.838, 4.144, 5.922], [7.627, 9.33, 5.064], [5.653, 1.527, 7.511], [5.103, 0.797, 8.836], [7.677, 0.293, 5.758], [6.146, 0.677, 6.192], [0.83, 4.586, 12.365], [7.741, 7.604, 12.248], [4.129, 6.551, 10.177], [4.231, 7.823, 12.413], [7.079, 5.138, 5.864], [7.618, 9.799, 10.872], [1.261, 4.443, 6.171], [2.156, 5.199, 10.153], [0.442, 7.311, 6.112], [3.951, 9.916, 10.795], [1.574, 8.473, 6.378], [0.241, 3.421, 5.37], [9.214, 2.897, 5.686], [8.654, 5.108, 11.88], [8.537, 1.519, 5.027], [8.112, 7.9, 5.694], [5.745, 7.101, 8.452], [7.882, 7.853, 7.315], [10.353, 6.924, 7.563], [0.699, 3.143, 9.948], [9.942, 10.399, 11.602], [0.05, 7.461, 9.078], [9.09, 10.059, 10.275], [7.563, 6.22, 11.421], [10.398, 5.971, 9.766], [7.291, 6.694, 8.304], [4.309, 4.074, 6.6], [5.888, 9.695, 12.647], [7.37, 9.178, 12.355], [3.362, 9.729, 8.11], [4.557, 2.524, 6.912], [8.149, 4.062, 5.302], [8.451, 0.153, 7.176], [8.473, 1.536, 8.044], [9.579, 8.655, 9.609], [3.736, 0.158, 9.379], [7.405, 5.312, 7.456], [1.485, 8.225, 9.069], [3.285, 7.091, 7.676], [7.002, 2.208, 8.114], [9.685, 7.836, 5.26], [4.353, 9.417, 12.29], [9.76, 4.149, 12.586], [7.796, 6.486, 9.823], [3.432, 5.453, 12.473], [9.537, 2.594, 12.133], [10.376, 1.229, 12.415], [1.897, 2.22, 10.623], [9.094, 0.942, 9.418], [1.377, 1.401, 11.897], [4.376, 4.826, 8.034], [2.324, 4.627, 11.675], [3.879, 3.029, 19.777], [2.973, 3.179, 11.345], [0.854, 4.681, 9.362], [0.984, 4.418, 7.791], [2.559, 1.26, 9.522], [3.504, 10.188, 13.448], [9.368, 2.627, 7.284], [3.383, 10.627, 19.279], [7.318, 6.586, 5.129], [1.026, 5.926, 5.534], [5.529, 4.662, 5.674], [2.363, 10.069, 21.231], [4.893, 6.539, 23.542], [7.38, 1.292, 25.301], [4.893, 10.038, 23.543], [7.758, 2.976, 21.248], [7.423, 6.539, 23.344], [2.176, 6.535, 23.365], [8.758, 6.514, 19.564], [7.379, 4.79, 25.298], [4.581, 1.285, 25.362], [8.773, 1.176, 21.489], [9.82, 8.286, 25.364], [2.135, 4.785, 25.321], [7.38, 8.295, 25.294], [10.15, 3.032, 23.549], [1.382, 3.713, 19.404], [7.584, 9.987, 21.207], [5.07, 8.282, 19.675], [6.29, 8.359, 21.716], [1.87, 5.72, 17.52], [6.275, 4.7, 21.669], [7.422, 10.046, 23.34], [3.432, 6.536, 24.944], [10.349, 0.941, 14.017], [2.388, 6.537, 21.176], [10.162, 4.834, 19.964], [11.267, 1.284, 23.844], [10.15, 1.104, 19.926], [8.673, 10.037, 24.929], [3.187, 3.426, 17.272], [2.177, 10.037, 23.363], [6.054, 10.065, 19.754], [6.62, 4.942, 18.319], [3.432, 3.034, 24.944], [6.354, 2.879, 19.808], [11.264, 4.783, 23.847], [8.814, 8.235, 21.418], [8.673, 6.536, 24.931], [3.432, 10.036, 24.945], [10.149, 10.034, 23.547], [1.06, 8.312, 21.713], [6.276, 1.24, 21.726], [7.424, 3.035, 23.341], [2.44, 3.145, 21.214], [9.458, 4.172, 14.17], [8.955, 9.994, 19.602], [8.672, 3.033, 24.93], [4.58, 8.286, 25.36], [6.011, 4.788, 23.825], [5.124, 4.682, 19.963], [7.568, 6.571, 21.324], [2.177, 3.03, 23.362], [4.895, 3.037, 23.545], [10.196, 8.275, 19.923], [4.994, 1.345, 20.141], [3.521, 8.356, 20.973], [6.01, 8.29, 23.823], [6.012, 1.288, 23.824], [9.304, 2.947, 19.804], [2.136, 8.287, 25.321], [9.819, 4.783, 25.362], [7.068, 7.69, 17.818], [11.266, 8.286, 23.846], [11.368, 6.561, 19.89], [1.022, 1.388, 21.47], [0.931, 1.382, 18.216], [2.136, 1.288, 25.321], [9.822, 1.282, 25.363], [8.906, 0.042, 16.178], [10.15, 6.536, 23.552], [4.579, 4.788, 25.359], [3.567, 1.252, 21.578], [1.518, 9.352, 17.312], [6.026, 5.794, 11.766], [2.148, 0.224, 17.925], [8.767, 4.828, 21.442], [8.413, 2.896, 16.364], [0.729, 7.555, 16.291], [6.043, 6.599, 20.043], [8.214, 9.696, 13.638], [8.091, 5.683, 16.07], [10.623, 6.109, 15.541], [3.674, 6.22, 19.301], [0.617, 3.501, 16.338], [4.67, 5.916, 16.723], [4.004, 0.838, 14.886], [2.534, 7.467, 16.01], [3.58, 4.875, 21.448], [1.764, 3.992, 17.622], [3.995, 2.441, 14.293], [10.598, 8.748, 15.031], [4.239, 8.298, 17.882], [5.618, 0.499, 15.324], [9.467, 10.11, 14.782], [3.549, 6.746, 17.443], [0.983, 9.882, 19.77], [9.413, 4.213, 16.022], [1.013, 4.723, 21.689], [3.018, 0.791, 16.484], [7.823, 6.13, 17.836], [9.566, 4.926, 17.889], [10.177, 7.721, 17.767]]}, "notes_on_the_results": {"note": "This is one small cell. Its step scatters from cell to cell by 0.6 to 1.2 V, depending on the layer, so only the mean of many is a prediction. A state's shares are as the DFT code divides it among the atoms, and another division would give other shares. In 26 of the 107 cells in the mean, cutting 3 bonds or fewer would part the two films. The other 81 have a mean shift of −0.27 ± 0.08 V."}, "run_times": ["melt and quench of 2 cells with the learned potential PET-MAD, 64 runs (174 atoms): 2,150 to 5,982 s each on 4 vCPUs (AMD EPYC, Intel Xeon).", "r²SCAN relaxation, 128 runs (174 atoms): 134 to 1,128 s each on 16 vCPUs (AMD EPYC, Intel Xeon).", "HSE06 single point (174 atoms): 727 s on 16 vCPUs (AMD EPYC)."]}